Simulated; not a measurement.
{"formula": "CaO", "space_group": "Fm-3m", "property": "point defect", "of": {"defect": "Co on Ca's site"}, "method": {"name": "r²SCAN supercell at one k-point, searched from several starting structures in PBEsol, relaxed in VASP, given its energies by single points in our DFT code, corrected for its size, and set against HSE06's band edges", "program": "VASP 6.6.1 for the supercells' structures, with our DFT code for their energies, our DFT code for the band edges and the permittivity, and pydefect 0.10.1 for the correction", "known_error": "Twenty-nine levels of Ti to Cu, nearly all in tetrahedral semiconductors, were 0.2 eV from measured ones on average, but both in gaps of over 3.5 eV were 0.8 too high; formation energies were 0.5 eV off for Schottky and Frenkel pairs, nearly all in halides, and a like calculation of neutral oxygen vacancies was 0.8 eV off. All those tests but the oxygen vacancies' had VASP's energies for the supercells, and not our DFT code's. The cells weren't relaxed again in our DFT code, which would usually change the energies only slightly. A capture's relaxation and emission peak are more sensitive to that."}, "notes": ["The remaining notes are on the crystal's structure and ground state.", "The gap in r²SCAN is typically 20 to 30% too narrow, by our tests."], "caution": "Some of these results are doubtful; see the notes after them.", "structure": {"cell": {"a": 4.795}, "sites": [["Ca", "4a", 0, 0, 0], ["O", "4b", 0.5, 0.5, 0.5]], "relaxed_in": "r²SCAN", "starting_structure": "a measured one from the Crystallography Open Database"}, "values": {"host_band_gap_eV": 5.31, "stable_charges": [3, 2, 1, 0, -1], "transition_levels": [{"charges": "+3/+2", "above_valence_band_eV": 0.04, "below_conduction_band_eV": 5.27}, {"charges": "+2/+1", "above_valence_band_eV": 0.61, "below_conduction_band_eV": 4.7}, {"charges": "+1/0", "above_valence_band_eV": 1.75, "below_conduction_band_eV": 3.56}, {"charges": "0/-1", "above_valence_band_eV": 3.6, "below_conduction_band_eV": 1.71}], "formation_energy_with_fermi_level_at_valence_band_top_eV": {"+3": -1.44, "+2": -1.4, "+1": -0.79, "0": 0.96, "-1": 4.56}, "formation_energy_with_fermi_level_in_mid_gap_eV": 0.96, "growth_for_these_energies": {"favours_the_defect": "most", "chemical_potentials_from_elements_at_0_K_eV": {"Co": 0.0, "Ca": -4.05}, "in_equilibrium_with": ["elemental Co", "solid Co₃O₄ from the Materials Project"]}, "unpaired_electrons": {"+3": 2, "+2": 3, "+1": 4, "0": 3, "-1": 2}, "capture_of_a_carrier": {"charge_before": 1, "captures": "electron", "zero_phonon_line_eV": 3.56, "relaxation_energy_eV": 1.27, "mean_phonon_energy_meV": 56, "huang_rhys_factor": 22.5, "classical_barrier_to_nonradiative_capture_eV": 1.04, "emission_peak_if_radiative_eV": 2.29, "emission_width_at_300_K_eV": 0.71}}, "ground_state": {"method": "r²SCAN", "program": "our DFT code", "energy_above_hull_meV_per_atom": 0, "magnetic_order": "none"}, "notes_on_the_results": {"notes": ["Charges from +3 to −1 were calculated, in a supercell of 54 atoms whose images lie 10.2 Å apart. There, at one mean-value k-point, away from Γ, VASP relaxed 24 defect structures with PBEsol, and then, with r²SCAN, the best at each charge that the defect held. A relaxation stops, often at its first step in the second functional, once it is predicted to gain under 4 meV more in the first or 8 meV in the second, and that gain is counted. One that runs out of steps may have up to 50 meV left. The size correction (after Kumagai and Oba) uses a static permittivity of 14.0.", "Aligned by the mean electrostatic potential, HSE06's valence-band top lies 0.72 eV below r²SCAN's, and its conduction-band bottom 0.40 eV above r²SCAN's, whose gap is 4.19 eV with the supercell's settings. Unless it is said below, a deep level stays put while those edges move, so its depth changes by that edge's shift.", "The formation energies and levels are from single points in our DFT code with r²SCAN, at the same k-point, on the structures that VASP relaxed: the perfect cell's and the defect's at charges of +3, +2, +1, 0 and −1. The elements' energies are our DFT code's too, as the chemical potentials are. The structures, the spins, the orbitals that decide which states count and the relaxation that follows a capture are VASP's. So are r²SCAN's own gap and band edges above, and the energy by which the perfect crystal traps a carrier, which therefore compares only roughly with the energies here.", "At a charge of +1, with four unpaired electrons and 77% of the atoms' spin on one Co, it has 6 O at 1.90 to 2.37 Å, where Ca had 6 O at 2.40 Å. At a charge of 0, with three unpaired electrons and 89% of the atoms' spin on one Co, it has 6 O at 2.23 to 2.43 Å, where Ca had 6 O at 2.40 Å. At a charge of +2, with three unpaired electrons and 77% of the atoms' spin on one Co, it has 6 O at 1.83 to 2.43 Å, where Ca had 6 O at 2.40 Å. At a charge of +3, with two unpaired electrons and 84% of the atoms' spin on one Co, it has 6 O at 1.93 to 1.99 Å, where Ca had 6 O at 2.40 Å. At a charge of −1, with two unpaired electrons and 93% of the atoms' spin on one Co, it has 6 O at 2.41 to 2.48 Å, where Ca had 6 O at 2.40 Å.", "At a charge of +1 the defect can capture an electron from the conduction-band bottom, which frees 3.56 eV. The atoms then move, and give 1.27 eV to phonons, so the emission peaks at 2.29 eV. Of that relaxation, 0.46 eV is the correction for the cell's size, mostly for the ions' polarisation beyond it. The motion and its forces are only those within the cell. By the forces that set off that motion, the phonons' mean energy is 56 meV, and so the Huang–Rhys factor is 22. That makes the band 0.63 eV wide at half its height in the cold, and 0.71 eV at 300 K. The two states' parabolas cross 1.0 eV up, which is the classical barrier to capture without light. Any error in HSE06's gap passes into these energies. Stiff modes rule the phonons' mean energy, so the Huang–Rhys factor is a lower bound. This isn't the light of a transition within Co's own d or f shells, which wasn't calculated. In our tests in GaN, this method's emission peaks were 0.15 to 0.9 eV too low.", "Where Co has a partly filled d or f shell, its levels are less sure, since r²SCAN misplaces such a shell. That near the valence-band top, and at so high a charge, (+3/+2) may not lie in the gap at all, given the error of the correction for the cell's size.", "O₂ is taken as no richer than at 1000 K and 1 bar, and all else is at 0 K. With the Fermi level less than 0.79 eV above the valence-band top, or less than 0.76 eV below the conduction-band bottom, its energy is below zero, so it would form until it had pushed the Fermi level back.", "The level (+3/+2) lies inside r²SCAN's own valence band, and would leave the gap if it moved with that edge to HSE06's. The level (+2/+1) lies inside r²SCAN's own valence band, and would leave the gap if it moved with that edge to HSE06's. By this method, the last hole at a charge of +3 is bound hardly more deeply, if at all, than one that traps itself in the perfect crystal, which gains 0.18 eV with its self-interaction avoided. So it may belong or pass to the host, and that charge may not be stable. Places off the site weren't searched at a charge of +1, and so small an ion may lie lower at one. Only the nearest neighbours are listed, so longer bonds may be left out. HSE06 often makes so wide a gap too narrow, by a few tenths of an eV or, in the widest, by over 2 eV, so levels may lie further from one edge or both than is given, and one just inside the true gap may be missed. The edges' error also passes into the formation energies of charged states, and of those with a shallow or localised carrier."]}, "run_times": {"this_property": ["Our DFT code, r²SCAN single point, 7 runs: from 4 s (2 atoms, 7×7×7 k-mesh) to 2.1 min (54 atoms, 1 k-point, spin-polarised, charged cell) on 4 vCPUs (Intel Xeon), summing to 7.2 min.", "Our DFT code, HSE06 single point (2 atoms, 6×6×6 k-mesh): 2 s on 16 vCPUs (Intel Xeon).", "Our DFT code, r²SCAN single point with band energies (2 atoms, 9×9×9 k-mesh, bands at 4 k-points): 4 s on 4 vCPUs (Intel Xeon).", "Our DFT code, r²SCAN DFPT Γ-point phonons, permittivity and Born charges with their ground state (2 atoms, 7×7×7 k-mesh, 7×7×7 k-mesh for the density and further k-points of its own for the field's response): 7 s on 4 vCPUs (Intel Xeon).", "pydefect, finite-size charge corrections, 27 runs: 2 to 3 s each on 4 vCPUs, summing to 64 s.", "Its runs, timed or not, include those on the perfect crystal, and any on an element, but not those behind its hull of competing phases."]}}